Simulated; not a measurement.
{"formula": "Mg4HgS5", "space_group": "R3m", "property": "vacancy", "of": {"defect": "S vacancy", "site": ["S", "3a", 0, 0, 0.9505], "charge": 0}, "method": {"name": "r²SCAN supercell, relaxed in a fixed cell", "program": "dft", "known_error": "In 25 pure metals the vacancy's energy was 0.3 eV from the measured one on average and up to 1.1 eV off, and five vacancies other than O's in compounds with a gap were 0.2 to 1.1 eV too low; no alloy or metallic compound was checked, and of magnetic compounds only two oxides, whose O vacancies were 0.3 and 0.9 eV too high."}, "notes": ["It is in a supercell of 70 atoms that repeats every 10.7 Å.", "In the compound the chemical potential of S is at most its element's, and wherever it is lower, the vacancy costs less by as much.", "Only the neutral defect was calculated, though in a crystal with a gap a charged one may cost less.", "An element's sites are numbered in the order in which the structure lists them.", "The values leave out spin–orbit coupling.", "The remaining notes are on the crystal's structure and ground state.", "The gap in r²SCAN is typically 20 to 30% too narrow, by our tests."], "values": {"formation_energy_with_its_atom_put_in_its_element_eV": 1.44, "the_same_with_no_atom_moved_eV": 2.95, "element_as": "orthorhombic S₈ (space group Fddd)", "change_of_net_moment_muB": 0.0}, "structure": {"cell": {"a": 4.044, "c": 49.432}, "sites": [["Mg", "3a", 0, 0, 0], ["Mg", "3a", 0, 0, 0.1969], ["Mg", "3a", 0, 0, 0.3988], ["Mg", "3a", 0, 0, 0.7978], ["Hg", "3a", 0, 0, 0.597], ["S", "3a", 0, 0, 0.1472], ["S", "3a", 0, 0, 0.3492], ["S", "3a", 0, 0, 0.5454], ["S", "3a", 0, 0, 0.7482], ["S", "3a", 0, 0, 0.9505]], "relaxed_in": "r²SCAN", "starting_structure": "a calculated one from the Alexandria database"}, "ground_state": {"method": "r²SCAN", "program": "dft", "energy_above_hull_meV_per_atom": 38, "magnetic_order": "none"}, "notes_on_the_results": {"notes": ["Of the sites that DFT relaxed, the cheapest is S5.", "Relaxing moves the nearest atoms: 1 Mg by 0.22 Å outwards; 3 Hg by 0.64 Å inwards. The distances that shorten by 0.4 Å or more, to under 3.6 Å, are 3 Hg–Hg from 4.04 to 2.93 Å.", "The crystal's gap in r²SCAN is 1.72 eV, and the vacancy leaves no level deep in it, and no free electrons or holes. Its filled levels lie in the valence band or near it, so any electrons that it frees lie that low, which doesn't rule out a deep donor.", "A learned potential (PET-OMat) gave DFT its first guess, and found no other low minimum by pushing the atoms around this vacancy. From the undistorted crystal, DFT reached the same energy. Further sites were relaxed only with that potential, which puts S3, S1, S2 and S4 higher, though it can misrank them."]}, "run_times": {"this_property": ["The learned potential PET-OMat, relaxations of a supercell with a vacancy (69 atoms, 5 defect positions): 30 s on 16 vCPUs (Intel Xeon).", "r²SCAN relaxation in a fixed cell, 3 runs (4 k-points): from 27 s (70 atoms, 6 steps) to 43 s (69 atoms, 6 steps) on 16 vCPUs (Intel Xeon), summing to 1.7 min.", "r²SCAN single point, 6 runs (69 atoms): from 17 s to 39 s (both of those: 4 k-points, spin-polarised) on 16 vCPUs, summing to 2.5 min.", "r²SCAN single point, 2 runs (10 atoms): 16 s (28 k-points) and 19 s (84 k-points) on 4 vCPUs (Intel Xeon).", "Together these used 77 vCPU-minutes.", "Its runs, timed or not, include those on the perfect crystal, but not any shared ones behind its element's energy."]}}